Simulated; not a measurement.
{"formula": "Cs2O", "space_group": "R-3m", "property": "point defect", "of": {"defect": "Sr on Cs's site"}, "method": {"name": "r²SCAN+rVV10 supercell at one k-point, searched from several starting structures in PBEsol, corrected for its size, and set against HSE06's band edges", "program": "VASP 6.6.1, with our DFT code for the band edges and the permittivity, and pydefect 0.10.1 for the correction"}, "notes": ["Charges from +1 to −1 were calculated, in a supercell of 48 atoms whose images lie 11.5 Å apart. There, at one mean-value k-point, away from Γ, VASP relaxed eleven defect structures with PBEsol, and then, with r²SCAN+rVV10, the best at each charge that the defect held. A relaxation stops, often at its first step in the second functional, once it is predicted to gain under 4 meV more in the first or 8 meV in the second, and that gain is counted. One that runs out of steps may have up to 50 meV left. The size correction (after Kumagai and Oba) uses a static permittivity of 5.5 to 13.6 by axis.", "The remaining notes are on the crystal's structure and ground state.", "The gap in r²SCAN+rVV10 is typically 20 to 30% too narrow, by our tests."], "caution": "Some of these results are doubtful; see the notes after them.", "values": {"host_band_gap_eV": 2.26, "stable_charges": [1, 0], "transition_levels": [{"charges": "+1/0", "above_valence_band_eV": 1.73, "below_conduction_band_eV": 0.53}], "formation_energy_with_fermi_level_at_valence_band_top_eV": {"+1": -0.82, "0": 0.91, "-1": 3.82}, "formation_energy_with_fermi_level_in_mid_gap_eV": 0.31, "growth_for_these_energies": {"favours_the_defect": "most", "chemical_potentials_from_elements_at_0_K_eV": {"Sr": -2.68, "Cs": -0.09}, "in_equilibrium_with": ["solid Cs₁₁O₃ from the Materials Project", "solid SrO from the Materials Project"]}, "unpaired_electrons": {"+1": 0, "0": 1}, "capture_of_a_carrier": {"charge_before": 0, "captures": "hole", "zero_phonon_line_eV": 1.73, "relaxation_energy_eV": 0.5, "mean_phonon_energy_meV": 23, "huang_rhys_factor": null, "classical_barrier_to_nonradiative_capture_eV": 0.75, "emission_peak_if_radiative_eV": 1.23, "emission_width_at_300_K_eV": 0.39}}, "structure": {"cell": {"a": 4.132, "c": 19.421}, "sites": [["Cs", "6c", 0, 0, 0.2553], ["O", "3a", 0, 0, 0]], "relaxed_in": "r²SCAN+rVV10", "starting_structure": "a measured one from the Crystallography Open Database"}, "ground_state": {"method": "r²SCAN+rVV10", "program": "our DFT code", "energy_above_hull_meV_per_atom": 0, "magnetic_order": "none"}, "notes_on_the_results": {"notes": ["Aligned by the mean electrostatic potential, HSE06's valence-band top lies 0.58 eV below r²SCAN+rVV10's, and its conduction-band bottom 0.12 eV above r²SCAN+rVV10's, whose gap is 1.57 eV with the supercell's settings. Unless it is said below, a deep level stays put while those edges move, so its depth changes by that edge's shift.", "At a charge of +1, it has 3 O at 2.32 Å, where Cs had 3 O at 2.83 Å, and lies 0.3 Å off the site. At a charge of 0, with one unpaired electron and 55% of the atoms' spin on one Sr and three Cs, it has 3 O at 2.37 Å, where Cs had 3 O at 2.83 Å, and lies 0.7 Å off the site.", "At a charge of 0 the defect can capture a hole from the valence-band top, which frees 1.73 eV. The atoms then move, by 9.8 amu^½ Å in mass-weighted distance, and give 0.50 eV to phonons, so the emission peaks at 1.23 eV. Of that relaxation, 0.23 eV is the correction for the cell's size, mostly for the ions' polarisation beyond it. The motion and its forces are only those within the cell. By the forces that set off that motion, the phonons' mean energy is 23 meV, and so the Huang–Rhys factor is 22. That makes the band 0.25 eV wide at half its height in the cold, and 0.39 eV at 300 K. The two states' parabolas cross 0.75 eV up, which is the classical barrier to capture without light. Any error in HSE06's gap passes into these energies. Stiff modes rule the phonons' mean energy, and far softer ones the atoms' motion, so that Huang–Rhys factor can't be trusted. The hole is taken from its band's edge, though by this method it first traps itself in this crystal, by 0.23 eV, which would lower the zero-phonon line by as much. In our tests in GaN, this method's emission peaks were 0.15 to 0.9 eV too low.", "At a charge of −1 the extra electrons spread widely from each of the search's usual starting structures that settled in PBEsol, whose conduction band lies too low. So four distorted starting structures were relaxed again at a k-point where that band lies 0.84 eV higher. None gave a settled structure with those electrons localised in the gap. A DX centre isn't ruled out.", "O₂ is taken as no richer than at 1000 K and 1 bar, and all else is at 0 K. With the Fermi level less than 0.82 eV above the valence-band top its energy is below zero, so it would form until it had pushed the Fermi level back.", "At a charge of −1, where it isn't stable, the last carriers may be the band's own, which only so small a cell holds near the defect. Only the nearest neighbours are listed, so longer bonds may be left out."], "on_the_method": {"known_error": "Twenty donors' levels were 0.15 eV from measured ones on average, but the seven deeper than 0.1 eV were 0.4 off and the worst 1.4; formation energies were 0.5 eV off for Schottky and Frenkel pairs, nearly all in halides, and a like calculation of neutral oxygen vacancies was 0.8 eV off."}}, "run_times": {"this_property": ["Our DFT code, r²SCAN single point, 2 runs (3 atoms): 4 s (108 k-points) and 6 s (500 k-points) on 4 vCPUs (AMD EPYC).", "Our DFT code, r²SCAN single point with band energies, 3 runs (3 atoms, 108 k-points): from 4 s (bands at 11 k-points) to 5 s (bands at 19 k-points) on 4 vCPUs (AMD EPYC), summing to 14 s.", "Our DFT code, HSE06 single point with band energies (3 atoms, 108 k-points, bands at 1 k-point): 6 s on 16 vCPUs (AMD EPYC).", "Our DFT code, r²SCAN single point with band energies (3 atoms, 196 k-points, bands at 4 k-points): 3 s on 4 vCPUs (AMD EPYC 9R45).", "Our DFT code, r²SCAN DFPT Γ-point phonons, permittivity and Born charges with their ground state (3 atoms, 196 k-points, further k-points of its own for the field's response): 29 s on 4 vCPUs (Intel Xeon Platinum 8488C).", "pydefect, finite-size charge corrections, 12 runs: 2 to 4 s each on 4 vCPUs, summing to 33 s.", "Its runs, timed or not, include those on the perfect crystal, and any on an element, but not those behind its hull of competing phases."]}}